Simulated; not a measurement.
{"formula": "C9H6O3OsTe", "space_group": "P2_1/c", "property": "orbital make-up of the electronic states", "method": {"name": "r²SCAN+rVV10, with Löwdin's projections of the states", "program": "our DFT code", "known_error": "In our tests on 61 crystals, our DFT code and VASP agreed within 0.05 eV on a centre and 1 point on a share nine times in ten, but another choice of orbitals often changes a share by 10 to 60% of itself, and typically moves a centre by 0.1 eV, or by 0.3 for an early metal's d and 0.7 for a metal's p."}, "notes": ["Our DFT code projects the states on free atoms' orbitals, made orthogonal by Löwdin's method, and our own script averages over energy, so counts and shares are approximate.", "A shell's centre is the mean energy of the middle 80% of its filled states, over all its element's atoms, and its marks are the means around their 10% and 90% points. Its count includes its share of the bonds, so a formally empty shell has one too.", "What a shell has below the lowest energy that is counted, as in the 2s bands of N, O and F, is left out, so its count can be short.", "Energies are from the valence-band top, and states are counted down to −12 eV, or −17 for Te 5s. A shell may have gaps between its marks, so its centre is a mean and needn't be a level. Weight in a distant band can pull a mark far out, and the centre too.", "The shares of the highest filled and the lowest empty state are means over any states that are degenerate with them. Those within 0.3 eV can differ, since a flatter band nearby can outweigh that state.", "The rest of the states lies in shells that aren't named, such as most elements' outer s, or in no orbital, as between the atoms. Most metals' empty p shells aren't projected on, so their neighbours' counts and shares take in part of that weight.", "These states are calculated without spin–orbit coupling, which would split Os 5d and Te 5p.", "The remaining notes are on the crystal's structure and ground state.", "In a crystal of molecules, the gap in r²SCAN+rVV10 was typically 35 to 45% narrower than by G₀W₀ in our tests.", "With spin–orbit coupling a gap in r²SCAN+rVV10 is usually too narrow, so it needn't be nearer the real one than the gap without."], "caution": "The crystal's structure or ground state is in some doubt; see the notes after the results.", "structure": {"cell": {"a": 9.084, "b": 6.095, "c": 20.46, "beta": 114.65}, "sites": [["Os", "4e", 0.0847, 0.0239, 0.422], ["H", "4e", 0.0669, 0.7041, 0.1097], ["H", "4e", 0.2056, 0.4971, 0.7367], ["H", "4e", 0.2647, 0.6398, 0.2958], ["H", "4e", 0.3014, 0.6967, 0.1414], ["H", "4e", 0.4229, 0.2845, 0.2703], ["H", "4e", 0.4614, 0.0522, 0.1141], ["C", "4e", 0.0113, 0.5983, 0.8289], ["C", "4e", 0.2062, 0.2453, 0.4022], ["C", "4e", 0.2679, 0.6718, 0.9726], ["C", "4e", 0.3262, 0.5332, 0.7769], ["C", "4e", 0.3629, 0.1316, 0.6225], ["C", "4e", 0.3592, 0.7375, 0.81], ["C", "4e", 0.3962, 0.5747, 0.1545], ["C", "4e", 0.4478, 0.1238, 0.2954], ["C", "4e", 0.4857, 0.2126, 0.1393], ["O", "4e", 0.0351, 0.168, 0.7284], ["O", "4e", 0.2735, 0.115, 0.8889], ["O", "4e", 0.3809, 0.7254, 0.5039], ["Te", "4e", 0.1278, 0.2356, 0.5479]], "relaxed_in": "r²SCAN+rVV10", "starting_structure": "a measured one from the Crystallography Open Database"}, "values": {"filled_shells": {"Os 5d": {"electrons_per_atom": 6.9, "centre_eV": -2.91, "lower_mark_eV": -7.6, "upper_mark_eV": -1.0}, "H 1s": {"electrons_per_atom": 0.8, "centre_eV": -4.69, "lower_mark_eV": -9.1, "upper_mark_eV": -2.0}, "C 2p": {"electrons_per_atom": 2.7, "centre_eV": -4.81, "lower_mark_eV": -8.9, "upper_mark_eV": -0.9}, "O 2p": {"electrons_per_atom": 4.4, "centre_eV": -6.26, "lower_mark_eV": -8.8, "upper_mark_eV": -3.1}, "Te 5s": {"electrons_per_atom": 1.8, "centre_eV": -10.13, "lower_mark_eV": -11.9, "upper_mark_eV": -5.4}, "Te 5p": {"electrons_per_atom": 4.0, "centre_eV": -1.85, "lower_mark_eV": -4.7, "upper_mark_eV": -0.2}}, "shares_within_0.3_eV_of_the_valence_band_top_percent": {"Te 5p": 56, "C 2p": 20, "Os 5d": 10, "O 2p": 3, "Te 5s": 2, "H 1s": 2, "the rest": 7}, "shares_within_0.3_eV_of_the_conduction_band_bottom_percent": {"C 2p": 38, "O 2p": 17, "Te 5p": 16, "Os 5d": 13, "Te 5s": 3, "H 1s": 1, "the rest": 12}, "shares_of_the_highest_filled_state_percent": {"Te 5p": 61, "C 2p": 17, "Os 5d": 10, "O 2p": 3, "Te 5s": 2, "H 1s": 1, "the rest": 6}, "shares_of_the_lowest_empty_state_percent": {"C 2p": 38, "O 2p": 17, "Te 5p": 16, "Os 5d": 13, "Te 5s": 3, "H 1s": 1, "the rest": 12}}, "ground_state": {"method": "r²SCAN+rVV10", "program": "our DFT code", "energy_above_hull_meV_per_atom": 263, "magnetic_order": "none"}, "notes_on_the_results": {"notes": ["The remaining notes are on the crystal's structure and ground state.", "Its volume ends 8% smaller than in the measured structure from which it began. The calculation leaves out thermal and zero-point expansion.", "The ground state's band edges weren't searched for again with spin–orbit coupling, so its gap with that may be too wide."]}, "run_times": {"this_property": ["Our DFT code, r²SCAN+rVV10 single point with density of states (80 atoms, 36 k-points, 162-point k-mesh for the density of states): 2.2 min on 16 vCPUs (AMD EPYC)."]}}